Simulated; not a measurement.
{"step": "Al(C2H5)F2* → AlF2* + C2H5*", "face": "RhAl(110)", "about": "Part of a network of reactions for the thermal atomic layer deposition of RhAl on itself. The slab was cut from the crystal at rev-vdW-DF2's lattice (a = 2.990 Å), and is 6.4 Å thick, with its lowest 50% of atoms held and Al and Rh outermost. In rev-vdW-DF2 it had the lowest surface energy of 8 endings of 5 low-index faces that aren't polar, each in its smallest cell, at chemical potentials midway between those of the film's equilibria with its two neighbouring solids. In rev-vdW-DF2's tests of this slab with Cl, CO and an adatom, a finer k-mesh than the energies' moved an energy of adsorption by up to 0.04 eV (2.3%), a wider cell (where the site was the same) by 0.009 eV (0.5%), and more held layers by 0.06 eV (3.7%), where the percentages are of those energies' mean size.", "method": "Plane-wave PAW DFT in our DFT code. rev-vdW-DF2 made the structures and vibrations, from starts that learned potentials proposed, and r²SCAN+rVV10, optB88-vdW and RPBE are single points on those structures. optB88-vdW is close kin to rev-vdW-DF2, so their agreement shows little, and RPBE has no dispersion, so it binds large fragments too weakly. A star marks what is adsorbed. Each fragment is alone in its cell on a clean face, where a film that grows is crowded and rough. Energies are electronic, with no zero-point energy unless they say so. The slab is Al32Rh32, with its lowest 32 atoms held, in a cell of 1.01 nm² by 25 Å, with a dipole correction. Its k-mesh is 2×2 shifted for structures and 3×3 for energies, which are extrapolated from a Gaussian smearing of 0.2 eV. Each energy had a search for lower electronic states. rev-vdW-DF2's also tested for a magnet, and the other methods have spin only where it found one. Wavenumbers are with the slab held still, so by the reduced mass the stretch of a bond to one of its atoms is too low, by up to about half where that atom is much the lighter. Reactants and products are each at their lowest found, and apart, from runs that aren't among those timed here. Free molecules and solids were relaxed in rev-vdW-DF2 too, in cells and meshes of their own, and each method has one cutoff for them and the slab. Atoms count as bonded within 1.22 times the sum of their covalent radii plus 0.1 Å, and hollows of different stacking aren't told apart.", "search": "The learned potential PET-MAD began 18 scans and 40 guesses with the bonds half made, and refined the lowest, which it also tried at 24 other places. Another learned potential climbed from 32 copies of the lowest tops. DFT tried 3 of the lowest paths, and a lower one may exist. Moves between sites and conformers are taken to be faster than the step. One calculator jumped between all these structures, which is the likely cause of any warning on its trajectory's energy.", "known_errors": ["Against 15 barriers of small molecules on Ru, Rh, Ir and NiAl, derived from measurements (three are those of functionals that match molecular beams, one of them RPBE), the mean absolute error was 0.41 eV (46% of the mean size) in rev-vdW-DF2, 0.50 (55%) in r²SCAN+rVV10, 0.35 (39%) in optB88-vdW and 0.16 (18%) in RPBE. On average rev-vdW-DF2 put the 7 from the gas 0.56 eV (77%) too low, the 5 splittings on the surface 0.29 eV (31%) too low and the 3 recombinations 0.28 eV (22%) too high. In rev-vdW-DF2, 29 differences between them of over 0.2 eV (0.87 on average) were 58% off, and 86% had the right sign. So rev-vdW-DF2 missed our pass mark (0.2 eV and 25%, with differences under 50% off and 85% right in sign). RPBE met it. Trends between faces are barely tested. No measured case had a halogen, a precursor or a large ligand, or was on Mo or a silicide.", "In all 26 whole reactions that were checked against tabulated enthalpies (of metal halides, carbonyls and RuO₄), all four methods put the way from the gaseous precursor to the film too far uphill, by a mean 1.6 to 1.9 eV a molecule (47% to 57% of the mean size). Their spread doesn't show this error, and how it's shared among the steps is unknown.", "A random 162 steps were searched again on PET-MAD alone, about three times as hard and from another seed. In rev-vdW-DF2 its top was over 0.1 eV lower (about 14% of a typical barrier) in 24, and that much higher in 11. Only 10 of the lower ones were converged saddles that lead to the products, and those were at most 0.5 eV lower.", "As a test of the program alone, VASP made r²SCAN+rVV10 single points on the same structures for 1099 steps of smaller fragments without spin. Its barriers differed from our DFT code's by a mean 0.004 eV (0.6% of their mean size), and by at most 0.03."], "outcome": "The top is a saddle that was converged on DFT's forces, with a negative curvature along its mode. DFT relaxations from its two sides gave the structures before and after it. Those could stop at 0.05 eV/Å, so either may be a shelf and no true minimum.", "top_above_the_reactants_eV": {"r²SCAN+rVV10": 0.62, "optB88-vdW": 0.85, "RPBE": 1.04}, "top_above_the_free_molecule_eV": {"r²SCAN+rVV10": -1.58, "optB88-vdW": -1.18, "RPBE": -0.04, "signs": "agree"}, "reaction_energy_eV": {"rev-vdW-DF2": 0.1, "r²SCAN+rVV10": 0.14, "optB88-vdW": 0.22, "RPBE": 0.21, "range": "0.12 eV, 72% of their mean size (0.12 eV without RPBE)", "signs": "agree"}, "rates": {"about": "By transition-state theory, at kT/h over the highest in free energy of the top and the two sides, with no tunnelling, diffusion or count of equivalent paths. Where two fragments meet, a constant is per site, and is to be multiplied by both coverages. The adsorbate's atoms vibrate harmonically on a rigid slab, with imaginary modes and those under 50 cm⁻¹ raised to that, which understates the entropy of what is loosely bound.", "°C": [200, 300, 400], "forward": {"rev-vdW-DF2_zero_point_change_to_the_top_eV": -0.06, "rev-vdW-DF2_prefactor_over_the_top_at_300_°C_per_s": "1.6e+12", "log10_rate_constant_per_s": {"rev-vdW-DF2": [5.0, 6.2, 7.1], "r²SCAN+rVV10": [6.3, 7.3, 8.0], "optB88-vdW": [3.8, 5.2, 6.3], "RPBE": [1.7, 3.5, 4.8], "range": [4.6, 3.8, 3.2], "range_without_RPBE": [2.5, 2.1, 1.7]}}, "backward": {"rev-vdW-DF2_zero_point_change_to_the_top_eV": -0.04, "rev-vdW-DF2_prefactor_over_the_top_at_300_°C_per_s": "3.1e+11", "log10_rate_constant_per_s": {"rev-vdW-DF2": [5.2, 6.3, 7.0], "r²SCAN+rVV10": [6.9, 7.7, 8.2], "optB88-vdW": [5.2, 6.3, 7.0], "RPBE": [3.1, 4.5, 5.5], "range": [3.8, 3.2, 2.7], "range_without_RPBE": [1.7, 1.4, 1.2]}}, "from_the_gas": {"about": "Of an ideal gas that is trapped at every collision, and then either leaves or takes this step, on 15 sites a nm².", "collisions_per_site_and_s_at_10_Pa": [8300.0, 7600.0, 7000.0], "log10_chance_per_collision": {"rev-vdW-DF2": [0.0, 0.0, 0.0], "r²SCAN+rVV10": [0.0, 0.0, 0.0], "optB88-vdW": [0.0, 0.0, 0.0], "RPBE": [-5.5, -5.5, -5.5], "range": [5.5, 5.5, 5.5], "range_without_RPBE": [0.0, 0.0, 0.0]}}}, "in_rev-vdW-DF2": {"apart": {"Al(C2H5)F2*": "Al to 2 Al and 1 Rh; F to 1 Al (×2)", "AlF2*": "Al to 2 Al and 2 Rh; F to 1 Al", "C2H5*": "C to 1 Rh"}, "along_the_path": {"before": {"eV_against_the_top_on_the_structures_mesh": -0.65, "parting_Al1–C2_Å": 1.96, "bonded": "Al to 2 Al and 1 Rh; F to 1 Al (×2)"}, "top": {"eV_against_the_top_on_the_structures_mesh": 0.0, "parting_Al1–C2_Å": 2.41, "bonded": "Al to 2 Al and 1 Rh; C to 1 Al; F to 1 Al"}, "after": {"eV_against_the_top_on_the_structures_mesh": -0.51, "parting_Al1–C2_Å": 4.09, "bonded": "Al to 2 Al and 2 Rh; C to 1 Al and 1 Rh; F to 1 Al"}}, "at_the_top": {"bonds_to_the_slab_Å": {"Al1–Rh(s)": [2.39], "Al1–Al(s)": [2.72, 2.83], "C2–Al(s)": [2.19], "F10–Al(s)": [1.94]}, "own_bonds_Å": {"Al1–C2": 2.41, "C2–C5": 1.53, "Al1–F9": 1.66, "Al1–F10": 1.81}, "bader_charge_e": -0.3, "bader_charges_e": {"Al1": 2.23, "C2": -0.7, "C5": 0.02, "F9": -0.87, "F10": -0.95}, "work_function_eV": {"clean": 5.05, "with_it": 5.09}, "d_band_centre_of_the_bonded_atoms_when_clean_eV": -1.61, "largest_move_of_a_slab_atom_Å": 0.11, "wavenumbers_cm-1": "56i 69 90 107 116 167 194 224 233 240 258 321 354 501 555 815 877 956 979 1164 1242 1343 1353 1375 1426 2514 2711 2854 2936 2989", "structure_Å": "Al1 0.00 0.00 2.04; C2 -2.39 0.34 2.07; H3 -1.76 0.65 2.94; H4 -2.82 1.37 1.85; C5 -3.50 -0.53 2.66; H6 -4.36 -0.67 1.94; H7 -3.14 -1.54 2.89; H8 -3.94 -0.09 3.57; F9 0.25 -0.54 3.59; F10 0.01 1.81 1.99; Al(s) -1.86 -0.49 0.11; Al(s) -0.12 2.02 0.06; Rh(s) 0.72 -0.52 -0.18"}}, "notes": ["No barrier was sought between the gas and its adsorbed state."], "run_times": ["a search for a fragment's poses with the learned potential PET-MAD (74 atoms): 919 s on 16 vCPUs (Intel Xeon).", "a search for a step's saddles with the learned potential PET-MAD (74 atoms): 1,219 s on 16 vCPUs (Intel Xeon).", "rev-vdW-DF2 search for a saddle and its ends in our DFT code, with the learned potential PET-MAD choosing the steps, 2 runs (74 atoms): 167 to 916 s each on 16 vCPUs (AMD EPYC).", "rev-vdW-DF2 relaxation of a slab in our DFT code (64 atoms): 21 s on 16 vCPUs (AMD EPYC).", "rev-vdW-DF2 single point on a slab in our DFT code, with a search for lower electronic states, 3 runs (64 to 74 atoms): 12 to 183 s each on 16 vCPUs (AMD EPYC).", "r²SCAN+rVV10 single point on a slab in our DFT code, with a search for lower electronic states, 2 runs (64 to 74 atoms): 72 to 169 s each on 16 vCPUs (AMD EPYC, Intel Xeon).", "optB88-vdW single point on a slab in our DFT code, with a search for lower electronic states, 2 runs (64 to 74 atoms): 21 to 37 s each on 16 vCPUs (AMD EPYC).", "RPBE single point on a slab in our DFT code, with a search for lower electronic states, 2 runs (64 to 74 atoms): 18 to 33 s each on 16 vCPUs (AMD EPYC).", "searches for saddles and their ends with a learned potential, and not DFT (74 atoms): 29 s on one shared H100.", "rev-vdW-DF2 force constants of an adsorbate by finite differences in our DFT code, 2 runs (74 atoms): 274 to 303 s each on 16 vCPUs (AMD EPYC)."]}